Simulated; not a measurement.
{"formula": "Ba2Sr5B4S13", "space_group": "C2/c", "property": "Bader charges", "method": {"name": "r²SCAN, with Bader's analysis of the density", "program": "our DFT code", "known_error": "In our tests on over 100 crystals, our DFT code's and VASP's mean charges of an element differed by 0.01 e in the median, and by about 0.3 e at most, in perchlorates, where our DFT code's match a calculation with all the electrons."}, "notes": ["Sites are numbered by element in the order of the structure's list, and are given only where an element's atoms differ by 0.05 e or more.", "A Bader charge is not an oxidation state: in a salt it's usually smaller, and in an alloy it also counts how the atoms share the space.", "Our own script averages the atoms' charges, and gives any maximum of the density on a bond between two like atoms of a non-metal or metalloid to those atoms.", "The remaining notes are on the crystal's structure and ground state.", "The gap in r²SCAN is typically 20 to 30% too narrow, by our tests."], "structure": {"cell": {"a": 9.906, "b": 23.454, "c": 9.888, "beta": 90.11}, "sites": [["Ba", "4e", 0, 0.0089, 0.25], ["Ba", "4e", 0, 0.3297, 0.25], ["Sr", "4e", 0, 0.5018, 0.25], ["Sr", "8f", 0.1071, 0.1715, 0.9754], ["Sr", "8f", 0.2259, 0.3273, 0.6432], ["B", "8f", 0.0981, 0.3831, 0.9275], ["B", "8f", 0.1785, 0.1151, 0.6508], ["S", "4e", 0, 0.1997, 0.25], ["S", "8f", 0.0494, 0.4186, 0.5058], ["S", "8f", 0.0947, 0.0777, 0.5141], ["S", "8f", 0.1023, 0.3044, 0.9321], ["S", "8f", 0.1811, 0.194, 0.6486], ["S", "8f", 0.2333, 0.4213, 0.8442], ["S", "8f", 0.2471, 0.0799, 0.7983]], "relaxed_in": "r²SCAN", "starting_structure": "a calculated one from the Materials Project"}, "values": {"mean_charges_e": {"Ba": 1.52, "Sr": 1.56, "B": 1.73, "S": -1.37}, "charges_of_unlike_sites_e": {"Ba1": 1.56, "Ba2": 1.49, "S1": -1.48, "S2": -1.34, "S3": -1.35, "S4": -1.39, "S5": -1.39, "S6": -1.36, "S7": -1.33}, "mean_basin_volumes_Å3": {"Ba": 26.3, "Sr": 18.9, "B": 4.1, "S": 31.6}}, "ground_state": {"method": "r²SCAN", "program": "our DFT code", "energy_above_hull_meV_per_atom": 0, "magnetic_order": "none"}, "run_times": {"this_property": ["Our DFT code, r²SCAN single point with Bader charges (48 atoms, 32 k-points): 41 s on 16 vCPUs (AMD EPYC)."]}}